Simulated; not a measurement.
{"formula": "ZrMo2Al4", "space_group": "I4/mmm", "property": "Bader charges", "method": {"name": "r²SCAN, with Bader's analysis of the density", "program": "our DFT code", "known_error": "In our tests on over 100 crystals, our DFT code's and VASP's mean charges of an element differed by 0.01 e in the median, and by about 0.3 e at most, in perchlorates, where our DFT code's match a calculation with all the electrons."}, "notes": ["A Bader charge is not an oxidation state: in a salt it's usually smaller, and in an alloy it also counts how the atoms share the space.", "Our own script averages the atoms' charges, and gives any maximum of the density on a bond between two like atoms of a non-metal or metalloid to those atoms.", "Electrons between the atoms, as in an electride, count as an atom's unless the density has a maximum there."], "structure": {"cell": {"a": 6.599, "c": 5.271}, "sites": [["Zr", "2a", 0, 0, 0], ["Mo", "4d", 0, 0.5, 0.25], ["Al", "8h", 0.3042, 0.3042, 0]], "relaxed_in": "r²SCAN", "starting_structure": "a calculated one, made by putting other elements into a structure from the Materials Project or the Crystallography Open Database and relaxing it with the learned potential PET-OMat"}, "values": {"mean_charges_e": {"Zr": 1.31, "Mo": -1.14, "Al": 0.24}, "mean_basin_volumes_Å3": {"Zr": 16.1, "Mo": 21.8, "Al": 13.8}}, "ground_state": {"method": "r²SCAN", "program": "our DFT code", "energy_above_hull_meV_per_atom": 35, "magnetic_order": "none"}, "run_times": {"this_property": ["Our DFT code, r²SCAN single point with Bader charges (7 atoms, 768 k-points): 53 s on 4 vCPUs (Intel Xeon)."]}}